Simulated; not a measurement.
{"formula": "Fe15Ge8O36", "space_group": "P-1", "property": "a calculation that gave no result", "of": {"calculation": "the electrons' response", "settings": {"functional": "hse06"}}, "method": {"name": "the electrons' response in HSE06, for the crystal as relaxed in r²SCAN+U (U = 2.5 eV on Fe)", "program": "dft"}, "notes": ["The remaining notes are on the crystal's structure and ground state.", "In our tests on oxides, the gap in r²SCAN with a U missed measured ones by 0.5 eV on average, and was about as often too wide as too narrow.", "r²SCAN+U can choose the wrong magnetic order, or give one to a crystal that really has none."], "structure": {"cell": {"a": 7.835, "b": 9.008, "c": 10.486, "alpha": 65.99, "beta": 81.51, "gamma": 79.33}, "sites": [["Fe", "1a", 0, 0, 0], ["Fe", "2i", 0.037, 0.7637, 0.8025], ["Fe", "2i", 0.1651, 0.727, 0.4849], ["Fe", "2i", 0.1896, 0.0461, 0.488], ["Fe", "2i", 0.1907, 0.3883, 0.4881], ["Fe", "2i", 0.2544, 0.0891, 0.7503], ["Fe", "2i", 0.3088, 0.4382, 0.9994], ["Fe", "2i", 0.3374, 0.7761, 0.0067], ["Ge", "2i", 0.0084, 0.4102, 0.8067], ["Ge", "2i", 0.317, 0.0225, 0.1774], ["Ge", "2i", 0.4764, 0.7487, 0.6943], ["Ge", "2i", 0.4787, 0.4093, 0.6917], ["O", "2i", 0.0247, 0.5077, 0.6188], ["O", "2i", 0.0467, 0.8583, 0.6052], ["O", "2i", 0.0905, 0.1851, 0.5974], ["O", "2i", 0.1103, 0.2082, 0.8589], ["O", "2i", 0.1112, 0.5347, 0.8581], ["O", "2i", 0.1446, 0.885, 0.8701], ["O", "2i", 0.1987, 0.2226, 0.1249], ["O", "2i", 0.2025, 0.5852, 0.1092], ["O", "2i", 0.2232, 0.9122, 0.1091], ["O", "2i", 0.2785, 0.9364, 0.3607], ["O", "2i", 0.3072, 0.5857, 0.3874], ["O", "2i", 0.3064, 0.2554, 0.3759], ["O", "2i", 0.3638, 0.9474, 0.6288], ["O", "2i", 0.3624, 0.3017, 0.6362], ["O", "2i", 0.3842, 0.6217, 0.6347], ["O", "2i", 0.4566, 0.6562, 0.8791], ["O", "2i", 0.459, 0.9737, 0.868], ["O", "2i", 0.4676, 0.3309, 0.8743]], "relaxed_in": "r²SCAN+U (U = 2.5 eV on Fe)", "starting_structure": "a calculated one from the Materials Project"}, "ground_state": {"method": "r²SCAN+U", "program": "dft", "energy_above_hull_meV_per_atom": 19, "magnetic_order": "antiferromagnetic"}, "notes_on_the_results": {"notes": ["It was stopped before it finished."]}, "run_times": {"this_calculation": ["HSE06 single point, unfinished (118 atoms, 8 k-points, spin-polarised): 5.0 h on 32 vCPUs (AMD EPYC)."]}}